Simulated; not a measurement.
{"formula": "Sr2Pt3GaAl4", "space_group": "P-4m2", "property": "electric field gradients and quadrupole couplings", "method": {"name": "r²SCAN", "program": "dft", "known_error": "These runs use's own PAW data, which differ from the ground state's."}, "notes": ["The gradients are for atoms at rest. Vzz is the tensor's principal value of largest size. A coupling is the size of eQVzz/h, for the isotope's tabulated quadrupole moment Q (Stone, IAEA, INDC(NDS)-0833, 2021). A site's number counts its element's sites in the structure's order.", "Spin–orbit coupling is left out, which can move the gradients at and beside Pt. In our tests it moved some heavy elements' by next to nothing, and Bi's in Bi₂Se₃ by over half.", "At Sr, Ga, Al1, Al2 and Al3, a coarser mesh of k-points may change the gradient by up to a quarter, or by 0.04 × 10²¹ V/m² where it is small."], "caution": "Some of these results are doubtful; see the notes after them.", "values": {"sites": {"Sr": {"Vzz_1e21_V_per_m2": 2.82, "asymmetry": 0.62, "isotope": "87Sr", "quadrupole_coupling_size_MHz": 20.8, "highest_NQR_line_MHz": 3.35}, "Pt1": {"Vzz_1e21_V_per_m2": 2.84, "asymmetry": 0.0, "Vzz_axis": "along c"}, "Pt2": {"Vzz_1e21_V_per_m2": -9.95, "asymmetry": 0.01, "Vzz_axis": "along c (towards a neighbouring Al)"}, "Ga": {"Vzz_1e21_V_per_m2": -7.02, "asymmetry": 0.0, "isotope": "69Ga", "quadrupole_coupling_size_MHz": 29.0, "highest_NQR_line_MHz": 14.5}, "Al1": {"Vzz_1e21_V_per_m2": 0.06, "asymmetry": 0.0, "isotope": "27Al", "quadrupole_coupling_size_MHz": 0.206, "highest_NQR_line_MHz": 0.062}, "Al2": {"Vzz_1e21_V_per_m2": -0.01}, "Al3": {"Vzz_1e21_V_per_m2": 0.91, "asymmetry": 0.87, "isotope": "27Al", "quadrupole_coupling_size_MHz": 3.21, "highest_NQR_line_MHz": 0.869}}}, "structure": {"cell": {"a": 4.343, "c": 10.582}, "sites": [["Sr", "2g", 0, 0.5, 0.2471], ["Pt", "1a", 0, 0, 0], ["Pt", "2g", 0, 0.5, 0.6259], ["Ga", "1b", 0.5, 0.5, 0], ["Al", "1c", 0.5, 0.5, 0.5], ["Al", "1d", 0, 0, 0.5], ["Al", "2g", 0, 0.5, 0.8681]], "relaxed_in": "r²SCAN", "starting_structure": "a calculated one from the Alexandria database"}, "ground_state": {"method": "r²SCAN", "program": "dft", "energy_above_hull_meV_per_atom": 59, "magnetic_order": "none"}, "notes_on_the_results": {"notes": ["At Pt1, a coarser mesh of k-points changes the gradient by 11%.", "By Löwdin's projections in the DFT code, Pt1's d orbitals hold 9.08 electrons, and dxy + dx²−y² − (dxz + dyz)/2 − dz² is −0.02, with z along the axis of Vzz; Pt2's d orbitals hold 9.08 electrons, and dxy + dx²−y² − (dxz + dyz)/2 − dz² is +0.02, with z along the axis of Vzz. These counts move charge from anions to cations, so they compare only between sites with like neighbours, and to about 0.03 electron. A positive imbalance makes Vzz more positive, but uneven p orbitals, which aren't counted, often outweigh it.", "The gradient at Pt1 and Pt2 is what is left of large parts that cancel.", "We haven't compared a gradient at Pt1 and Pt2 with measurement, so the known error doesn't cover it.", "At Al2 the asymmetry comes out as 0.00, and 27Al's coupling and highest NQR line as 0.03 and 0.009 MHz. Only Vzz is given as a value, and it shows only that the gradient is near zero, since in a metal so small a one may be mostly the k-mesh's noise.", "Where the asymmetry is near 1, Vzz's sign and axis say little."]}, "run_times": {"this_property": ["r²SCAN single point with electric field gradients (10 atoms, 1,960 k-points): 2.0 min on 4 vCPUs (Intel Xeon).", "r²SCAN single point with electric field gradients on a coarser k-mesh as a check (10 atoms, 968 k-points): 82 s on 4 vCPUs (Intel Xeon).", "r²SCAN single point (10 atoms, 432 k-points): 21 s on 4 vCPUs (AMD EPYC).", "Together these used 15 vCPU-minutes."]}}